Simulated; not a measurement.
{"formula": "CsOH·2H2O", "space_group": "Pca2_1", "property": "elastic stiffness", "method": {"name": "r²SCAN, from the stresses under strains of about 1% with the atoms relaxed, at 0 K", "program": "dft", "known_error": "In our tests of r²SCAN on semiconductors and insulators without moments, the bulk modulus was typically 6% from the measured one (167 crystals), and the shear modulus 4%, mostly too high (57)."}, "notes": ["The constants are the independent ones, in Voigt's notation, with x along a and y in the plane of a and b.", "The first three moduli are a polycrystal's, as Hill's means of Reuss's and Voigt's bounds, and they give the sound speeds and the Debye temperature. The hydrostatic bulk modulus is a single crystal's, in the limit of zero pressure. The minimum conductivity is Cahill's estimate of what vibrations alone would carry in the same solid fully disordered, at high temperature, and isn't the crystal's.", "An elastically stable crystal can still have unstable vibrations.", "The remaining notes are on the crystal's structure and ground state.", "The gap in r²SCAN is typically 20 to 30% too narrow, by our tests."], "structure": {"cell": {"a": 13.205, "b": 6.745, "c": 9.038}, "sites": [["Cs", "4a", 0.0797, 0.0623, 0], ["Cs", "4a", 0.154, 0.4028, 0.3882], ["O", "4a", 0.0093, 0.3114, 0.6728], ["O", "4a", 0.0597, 0.6843, 0.7395], ["O", "4a", 0.1255, 0.5251, 0.0047], ["O", "4a", 0.1448, 0.8955, 0.3614], ["O", "4a", 0.197, 0.1921, 0.6934], ["O", "4a", 0.2287, 0.8069, 0.6252], ["H", "4a", 0.0341, 0.7507, 0.2454], ["H", "4a", 0.0439, 0.5447, 0.7108], ["H", "4a", 0.0719, 0.5864, 0.0708], ["H", "4a", 0.108, 0.5795, 0.9071], ["H", "4a", 0.1267, 0.7213, 0.692], ["H", "4a", 0.1232, 0.2265, 0.686], ["H", "4a", 0.1777, 0.8663, 0.4588], ["H", "4a", 0.1962, 0.8669, 0.2844], ["H", "4a", 0.2051, 0.0529, 0.6644], ["H", "4a", 0.2246, 0.707, 0.0889]], "relaxed_in": "r²SCAN", "starting_structure": "a measured one from the Crystallography Open Database"}, "values": {"bulk_modulus_GPa": 21.9, "shear_modulus_GPa": 7.8, "young_modulus_GPa": 21.0, "poisson_ratio": 0.34, "elastically_stable": true, "elastic_constants_GPa": {"C11": 36.5, "C12": 18.3, "C13": 18.7, "C22": 30.6, "C23": 13.9, "C33": 30.9, "C44": 5.0, "C55": 9.3, "C66": 10.5}, "density_g_per_cm3": 3.07, "hydrostatic_bulk_modulus_GPa": 21.6, "bulk_modulus_bounds_GPa": [21.6, 22.2], "shear_modulus_bounds_GPa": [7.6, 8.1], "universal_anisotropy_index": 0.38, "bulk_over_shear_modulus": 2.8, "young_moduli_along_x_y_z_GPa": [21.2, 20.5, 20.4], "linear_compressibilities_along_x_y_z_per_TPa": [8.1, 19.3, 18.8], "longitudinal_sound_speed_km_per_s": 3.25, "transverse_sound_speed_km_per_s": 1.6, "mean_sound_speed_km_per_s": 1.79, "debye_temperature_K": 239, "minimum_lattice_thermal_conductivity_W_per_m_K": 0.72}, "ground_state": {"method": "r²SCAN", "program": "dft", "energy_above_hull_meV_per_atom": 0, "magnetic_order": "none"}, "run_times": {"this_property": ["r²SCAN relaxation in a fixed cell for the elastic constants, 7 runs (72 atoms, 36 k-points): from 38 s (3 steps) to 98 s (6 steps) on 16 vCPUs (AMD EPYC), summing to 8.8 min."]}}